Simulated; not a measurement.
{"formula": "La3N2", "space_group": "R-3m", "property": "optical response and colour of a metal", "method": {"name": "r²SCAN+rVV10", "program": "dft", "known_error": "In our tests on 21 metals, its reflectance near 633 nm missed the measured one by 4 percentage points in the median, but by 19 to 28 in copper, TiN and AuAl₂, and in an earlier test by 38 in VN."}, "notes": ["The spectrum is that of independent particles, without local fields or spin–orbit coupling. The free electrons' damping isn't calculated, but taken as 0.1 eV. The transitions between bands are smeared by 0.1 eV, and their lifetimes, which would smooth peaks and dips, are left out.", "A reflectance is a flat surface's at normal incidence, and the colour is that of its mirror reflection in daylight. They and ε are means over polarisations. The film is free-standing and has that mean ε, and the sunlight is AM1.5G. The sphere is far smaller than the wavelength, and a value for a range is a mean over photon energy. The dip is the lowest clear local minimum from 390 to 750 nm, and its place is only rough.", "Local fields would change ε most for light polarised perpendicular to its layers. r²SCAN+rVV10 misplaces the f levels of La, so the transitions from or to them are unreliable.", "The lowest plasmon is taken as the first energy at which ε₁ rises through zero with an ε₂ under 2, or under 5 if that zero is sharp. The strongest peak of energy loss can lie far higher. Over 8 eV ε₁ often grazes zero, so the plasmon can be many eV wide, and another zero could have counted. Its energy hasn't been tested against measurement."], "caution": "The crystal's structure or ground state is in some doubt; see the notes after the results.", "values": {"unscreened_plasma_energy_of_free_electrons_eV": 3.25, "least_unscreened_plasma_energy_over_polarisations_eV": 2.54, "polarisation_of_plasmon_and_onset": "across c", "lowest_plasmon_eV": 11.85, "interband_onset_eV": null, "reflectance_percent": {"450 nm": 21, "550 nm": 24, "633 nm": 36, "650 nm": 38}, "permittivity_at_633_nm": {"ε1": -0.59, "ε2": 6.4}, "dip_in_reflectance": {"wavelength_nm": 460, "reflectance_percent": 20}, "interband_ε2": {"0.5 eV": 40, "0.75 eV": 27, "1 eV": 12, "1.25 eV": 11, "1.5 eV": 11, "2 eV": 5.9, "3 eV": 7.3, "5 eV": 6.1}, "plasmonic_quality_−ε1/ε2_at_633_nm": 0.09, "colour_CIELAB": {"L*": 58, "a*": 9, "b*": 5, "C*": 11}, "sunlight_absorbed_by_an_opaque_piece_percent": 56, "daylight_through_a_10_nm_film_percent": 63, "width_of_hyperbolic_range_eV": 0.0, "absorption_of_a_small_sphere_in_water_um2_per_um3": {"400 to 700 nm": 19, "700 to 1350 nm": 13}, "mean_interband_ε2_from_800_to_2500_nm": 19}, "structure": {"cell": {"a": 3.68, "c": 29.122}, "sites": [["La", "3a", 0, 0, 0], ["La", "6c", 0, 0, 0.2329], ["N", "6c", 0, 0, 0.3902]], "relaxed_in": "r²SCAN+rVV10", "starting_structure": "a calculated one from the Alexandria database"}, "ground_state": {"method": "r²SCAN+rVV10", "program": "dft", "energy_above_hull_meV_per_atom": 9, "magnetic_order": "none"}, "notes_on_the_results": {"notes": ["The free electrons' plasma energy is 3.25 eV (3.6 across c and 2.5 along c). The plasmon is given for light polarised across c, where the crystal conducts best. That polarisation's ε₁ first rises through zero at 2.00 eV, but with an ε₂ of 4.1 that is too damped to count as a plasmon. With such a loss a zero counts only if its width is under a fifth of its energy, and this one's width is 0.87 eV. The lowest zero that is sharp, or has little loss, is the plasmon at 11.85 eV.", "Up to 8 eV, the mean ε₂ of the transitions between bands has a local peak of 9.2 at 3.5 eV. For light polarised across c, the ε₂ of the transitions between bands is already over 1 at 0.3 eV, the lowest energy that is looked at, so no onset is given. A clear window, in which it stays under 1 just above the plasmon, is looked for only where the plasmon lies under 5 eV.", "At 633 nm, by axis, ε is −0.37 + 4.4i across c and −1.0 + 10i along c. Depending on the polarisation, it reflects 31% across c and 45% along c, a contrast of 13 points by the unrounded values.", "Between 0.5 and 5 eV, a small sphere of it in water absorbs with its most prominent peak at 1.94 eV, where its cross-section for each volume is 27 μm² per μm³ and ε is −0.54 + 4.6i for the polarisation that absorbs most. By 5 eV that cross-section has risen further, to 54. The sphere's plasmon needs ε₁ near −3.5 and a small ε₂.", "From 1.02 eV to 1.56 eV, ε₁ is negative for one polarisation and positive for another, and that is the widest of several such stretches. But to count as hyperbolic it has to be larger in size than ε₂ in both, and no such range is 0.05 eV wide. Within that stretch it comes nearest at 1.20 eV, where ε is −8.7 + 9.9i across c and 5.3 + 14i along c.", "The remaining notes are on the crystal's structure and ground state.", "Another structure of this formula, one from OQMD in space group P-3m1, lies 5 meV per atom below the crystal."]}, "run_times": {"this_property": ["r²SCAN+rVV10 single point with independent-particle optics (5 atoms, 675 k-points, 91 bands, k·p interpolation between the k-points): 45 s on 4 vCPUs (AMD EPYC)."]}}